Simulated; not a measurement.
{"formula": "SrGaUO5", "space_group": "C2/c", "property": "magnetic ground state among collinear orders", "method": {"name": "r²SCAN+U (U = 1 eV on uranium)", "program": "dft", "known_error": "On oxides and halides of Ce and uranium we have tested it on only two measured magnets, which are too few to give its error."}, "notes": ["The moments are spins alone, and a site's is that within a sphere whose radius is about 0.4 of its atom's shortest bond.", "The values with spin–orbit coupling rest on a further run, with no atom moved and the spins started along c. All the others leave it out. A small change in an actinide's spin doesn't show that the coupling matters little.", "The moments on uranium are the spins alone, without the orbital moment, which opposes the spin and is usually as large or larger. The real moments on uranium, and their order, may be quite different, or they may vanish.", "In our tests on UO₂, CeO₂ and CeF₃, the gap in r²SCAN+U was about 1 to 3 eV too narrow (against the measured gaps in Chen and Kaltsoyannis, J. Phys. Chem. C 126, 11426, 2022; Lukens et al., Chemical Science, 2023; and Itoh et al., Journal of Luminescence, 2009).", "With spin–orbit coupling a gap in r²SCAN+U is usually too narrow, so it needn't be nearer the real one than the gap without."], "caution": "Some of these results are doubtful; see the notes after them.", "values": {"magnetic_order": "antiferromagnetic", "kind_of_order_is_decided_in_this_method": true, "net_moment_μB_per_formula_unit": 0.0, "site_moments_μB": {"U": [0.89, -0.89]}, "with_spin_orbit": {"sizes_of_spin_moments_μB": {"U": 0.83}}, "without_it_on_the_same_k_points": {"sizes_of_spin_moments_μB": {"U": 0.89}}, "list_of_orders": [{"order": "spins opposed in all of the U–U pairs at 3.92 Å and all at 5.98 Å", "energy_meV_per_magnetic_atom": -2.4}, {"order": "the ground state's order (spins opposed in all of the U–U pairs at 3.92 Å and none at 5.98 Å)", "energy_meV_per_magnetic_atom": -2.2}, {"order": "spins opposed in all of the U–U pairs at 3.92 Å and half at 5.98 Å", "energy_meV_per_magnetic_atom": -2.2}, {"order": "spins opposed in half of the U–U pairs at 3.92 Å and all at 5.98 Å", "energy_meV_per_magnetic_atom": -1.2}, {"order": "parallel spins", "energy_meV_per_magnetic_atom": 0}]}, "structure": {"cell": {"a": 7.099, "b": 9.62, "c": 7.845, "beta": 113.23}, "sites": [["Sr", "4e", 0, 0.3367, 0.25], ["Ga", "4e", 0, 0.6837, 0.25], ["U", "4a", 0, 0, 0], ["O", "4e", 0, 0.0825, 0.25], ["O", "8f", 0.1067, 0.206, 0.6166], ["O", "8f", 0.185, 0.4403, 0.912]], "relaxed_in": "r²SCAN+U (U = 1 eV on uranium)", "starting_structure": "a calculated one from the Alexandria database"}, "ground_state": {"method": "r²SCAN+U", "program": "dft", "energy_above_hull_meV_per_atom": 20}, "notes_on_the_results": {"notes": ["By their coarse meshes of k-points, the list's energies can be several meV off.", "Spins are opposed in all of the U–U pairs at 3.92 Å. The spins form alternating (001) layers, 3.6 Å apart.", "This is the lowest state found from nine collinear starts. The list's distances and energies, per U, are from rougher runs with fewer k-points, on the structure relaxed from parallel spins. With the full k-points, and relaxed only where that promised a gain, this state lies 2.2 meV per U below parallel spins. Relaxing this order promised next to no gain, so its structure is the one to which the parallel start relaxed. The order that is lowest in the list has no final run to set against this one, so the pattern of the opposed spins is in doubt. The list leaves out further states, from −1.1 up.", "The electrons with a U may settle in several states, and this is the lowest that a search found in this cell."]}}